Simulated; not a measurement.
{"formula": "BaFe2(PO4)2", "space_group": "P3_121", "property": "magnetic ground state among collinear orders", "method": {"name": "r²SCAN+U (U = 2.5 eV on Fe)", "program": "dft", "known_error": "On oxides and halides with a U in our tests, it told rightly whether a magnet has a net moment or is an antiferromagnet in 158 of 184, missed measured ordered moments by 0.3 μB on average, and gave an order to 10 of 11 that really have none. Its competing phases and elements may have used any of our builds. Put on one zero, their energies agreed within 0.13 meV per atom in nine of ten, but about one magnetic run in fifty ended in another state."}, "notes": ["The moments are spins alone, and a site's is that within a sphere whose radius is about 0.4 of its atom's shortest bond.", "In our tests on oxides, the gap in r²SCAN with a U missed measured ones by 0.5 eV on average, and was about as often too wide as too narrow."], "caution": "Some of these results are doubtful; see the notes after them.", "structure": {"cell": {"a": 5.268, "c": 24.783}, "sites": [["Ba", "3a", 0.0203, 0, "1/3"], ["Fe", "6c", 0.2827, 0.6616, 0.7764], ["P", "6c", 0.328, 0.6803, 0.9114], ["O", "6c", 0.0202, 0.6289, 0.9232], ["O", "6c", 0.0194, 0.571, 0.2692], ["O", "6c", 0.0655, 0.6255, 0.6048], ["O", "6c", 0.2867, 0.6125, 0.5178]], "relaxed_in": "r²SCAN+U (U = 2.5 eV on Fe)", "starting_structure": "a calculated one from the Open Quantum Materials Database"}, "values": {"magnetic_order": "antiferromagnetic", "kind_of_order_is_decided_in_this_method": false, "net_moment_μB_per_formula_unit": 0.0, "site_moments_μB": {"Fe": [3.31, -3.31]}, "list_of_orders": [{"order": "the ground state's order (spins opposed in all of the Fe–Fe pairs at 4.13 Å and 1/3 at 6.02 Å)", "energy_meV_per_magnetic_atom": -1.4}, {"order": "spins opposed in all of the Fe–Fe pairs at 4.13 Å and none at 6.02 Å", "energy_meV_per_magnetic_atom": -1.4}, {"order": "spins opposed in all of the Fe–Fe pairs at 4.13 Å and all at 6.02 Å", "energy_meV_per_magnetic_atom": -1.4}, {"order": "spins opposed in 1/3 of the Fe–Fe pairs at 4.13 Å and none at 6.02 Å", "energy_meV_per_magnetic_atom": -1.3}, {"order": "parallel spins", "energy_meV_per_magnetic_atom": 0}]}, "ground_state": {"method": "r²SCAN+U", "program": "dft", "energy_above_hull_meV_per_atom": 30}, "notes_on_the_results": {"notes": ["By their coarse meshes of k-points, the list's energies can be several meV off.", "The crystal lies 30 meV per atom above another structure of this formula, one from the Materials Project in space group R-3.", "The magnetic order is undecided, since the lowest states are too close to rank with confidence. One of them has a net moment of 2.7 μB per formula unit, and the values are for another. Spins are opposed in all of the Fe–Fe pairs at 4.13 Å and in all at 4.18 Å. The spins form alternating (011) layers, 0.9 to 1.2 Å apart.", "This is the lowest state found from 15 collinear starts. The list's distances and energies, per Fe, are from rougher runs with fewer k-points, on the structure relaxed from parallel spins. With the full k-points, and relaxed only where that promised a gain, this state lies 1.4 meV per Fe below parallel spins. Relaxing this order promised next to no gain, so its structure is the one to which the parallel start relaxed. The gap depends on the order: in r²SCAN+U and on the same k-points, another state, with a net moment of 2.7 μB per formula unit, has a gap that is 0.08 eV narrower. The list leaves out further states, from −1.3 up.", "The electrons with a U may settle in several states, and this is the lowest that a search found in this cell."]}}